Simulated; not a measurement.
{"formula": "Er4(Te4O10)(SO4)4", "space_group": "P-1", "property": "refractive index and optical absorption", "method": {"name": "r²SCAN by independent particles, moved to HSE06's gap, without excitons, local fields, phonons or spin–orbit coupling", "program": "our DFT code", "known_error": "We have no test with 4f electrons held in the core, and in our tests on 54 other crystals with direct gaps over 1.2 eV, it missed the refractive index measured below the gap by 3% on average."}, "notes": ["Local fields, which are strong in a molecule or a molecular ion, would lower the index most along its bonds, and can halve the birefringence. If p, d or f levels of Te form a band edge, spin–orbit coupling mixes them, which can brighten a weak or forbidden transition, though not one that parity forbids, and can shrink the spread between polarisations. The 4f electrons of Er are held in the core, so every transition from or to them is missing, and the real crystal can absorb light below these onsets.", "Coordinates of k are in the reciprocal axes of the conventional cell.", "The remaining notes are on the crystal's structure and ground state.", "Er is calculated as trivalent, with its 4f electrons held in the core, so their moment and levels are left out. Its PAW file is pslibrary's, regenerated with an added f projector that was set by agreement with VASP.", "The gap in r²SCAN is usually too narrow, but the 4f levels that are left out, above all Pr's and Tb's, can really lie inside a wide gap, and make the real one narrower still.", "The ground state's values with spin–orbit coupling are our DFT code's without it, plus the changes that VASP finds in r²SCAN, since our DFT code can't add it with our PAW files that hold 4f electrons in the core."], "values": {"refractive_index_at_long_wavelengths": 1.77, "electronic_permittivity": 3.14, "refractive_index_at_589_nm": 1.8, "refractive_index_at_589_nm_by_polarisation": {"at 30° from b": 1.74, "at 18° from a": 1.81, "at 12° from c": 1.85}, "birefringence_at_long_wavelengths": 0.09, "birefringence_at_589_nm": 0.102, "abbe_number": 41, "onset_of_direct_absorption_at_1_per_μm_eV": 5.28, "onset_above_band_gap_eV": 0.11, "onset_of_direct_absorption_at_10_per_μm_eV": 5.43, "direct_absorption_at_589_nm_per_μm": 0, "efficiency_of_an_ideal_solar_cell_0.5_μm_thick_by_direct_absorption_percent": 0.0}, "structure": {"cell": {"a": 5.372, "b": 8.255, "c": 13.288, "alpha": 88.66, "beta": 87.47, "gamma": 72.76}, "sites": [["Er", "2i", 0.0953, 0.2305, 0.3794], ["Er", "2i", 0.2344, 0.2251, 0.8737], ["Te", "2i", 0.4494, 0.5731, 0.3637], ["Te", "2i", 0.4582, 0.4454, 0.1163], ["S", "2i", 0.1136, 0.0843, 0.1262], ["S", "2i", 0.269, 0.0778, 0.6212], ["O", "2i", 0.0512, 0.1888, 0.2183], ["O", "2i", 0.1303, 0.5883, 0.1325], ["O", "2i", 0.105, 0.9819, 0.893], ["O", "2i", 0.1497, 0.1657, 0.7144], ["O", "2i", 0.1532, 0.1968, 0.043], ["O", "2i", 0.1519, 0.9443, 0.5973], ["O", "2i", 0.2188, 0.2065, 0.5387], ["O", "2i", 0.2549, 0.5649, 0.577], ["O", "2i", 0.3095, 0.4023, 0.3317], ["O", "2i", 0.3551, 0.9443, 0.139], ["O", "2i", 0.3905, 0.4061, 0.9621], ["O", "2i", 0.4091, 0.4189, 0.7728], ["O", "2i", 0.4478, 0.9941, 0.3679]], "relaxed_in": "r²SCAN", "starting_structure": "a measured one from the Crystallography Open Database"}, "ground_state": {"method": "r²SCAN", "program": "our DFT code", "energy_above_hull_meV_per_atom": 0, "magnetic_order_without_4f_moments": "none"}, "notes_on_the_results": {"notes": ["Every transition is moved up by 0.91 eV, which makes the least direct gap 5.17 eV, as in HSE06. That is also its band gap.", "The transition across r²SCAN's least direct gap, at a point near k = (0.44, 0.3, −0.02), is weak: its Kane energy 2|p|²/m is 0.02 eV, as a mean over polarisations. The first transition at that point whose mean Kane energy is 1 eV or more lies 1.32 eV higher.", "Some polarisation reaches 1 per μm at 5.23 eV, and at 5.69 eV all of them do, a spread of 0.45 eV. The first polarisation lies nearly perpendicular to the ab plane and the last nearly perpendicular to the ac plane, 82° apart.", "Up to 12 eV, the mean ε₂, smoothed by 0.1 eV, has peaks of 2.6 at 6.9 eV, 3.5 at 9.1 eV and 3.7 at 11.4 eV.", "The onsets share the error of HSE06's gap. In our tests on crystals other than halides to which it gave 4 to 6 eV, HSE06 missed 14 measured band gaps by 0.4 eV on average, nearly always too narrow, and 28 edges of absorption by as much, either way."]}, "run_times": {"this_property": ["Our DFT code, HSE06 single point with band energies (38 atoms, 16 k-points, bands at 7 k-points): 7.0 min on 32 vCPUs (AMD EPYC).", "Our DFT code, r²SCAN single point with independent-particle optics (38 atoms, 36 k-points, 282 bands, k·p interpolation between the k-points): 70 s on 16 vCPUs (AMD EPYC).", "Our DFT code, r²SCAN single point with independent-particle optics (38 atoms, 36 k-points, 1 k-point for the optics, 87 empty bands): 32 s on 16 vCPUs (AMD EPYC).", "Together these used 4.2 vCPU-hours."]}}